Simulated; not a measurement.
{"property": "hyperfine couplings of a paramagnetic defect, as ESR and ENDOR would see them", "host": "wurtzite AlN", "formula": "AlN", "defect": "C on a site of N next to a vacancy of N", "symbol": "C_N–v_N", "charge": 3, "spin_S": "1/2", "method": "Every coupling is calculated by DFT, and not measured, in the plane-wave PAW program VASP 6.6.1 (a patched build), with the tensors as in Szász, Hornos, Marsman and Gali (Phys. Rev. B 88, 075202). Each is under its method's name: the screened hybrid HSE06; DD-PBE0, an unscreened hybrid with a share of 1/ε∞ = 0.236 of exact exchange (with ε∞ from r²SCAN in our DFT code); the meta-GGA r²SCAN; or the GGA PBEsol. With less exact exchange a trapped carrier tends to spread further. The cell has 160 sites, on r²SCAN's lattice from our DFT code, with the Γ point alone, a cutoff of 400 eV and the PAW files Al_GW, C and N. The starting structure and the spin came from an earlier search over sites, shapes and spins, in r²SCAN and HSE06 in our DFT code. HSE06 relaxed it at that spin, aiming at forces under 0.05 eV/Å. Each method was then made self-consistent at that one structure and spin, from HSE06's orbitals. To show the one k-point's error, which is probably smaller in the hybrids, PBEsol was also run on a 2×2×2 Monkhorst–Pack mesh. The contact term includes VASP's perturbative term for the core's polarisation at C and N, which VASP finds with a GGA's potential in every method. It leaves out the frozen core's polarisation at Al. The calculation is scalar-relativistic, with no spin–orbit coupling, and so has no g shift and no orbital term. It has no vibrations either. Nuclear spins, moments and abundances are from EasySpin's table, after Stone (IAEA INDC(NDS)-0658 and 0650).", "lab_check": "For nuclei other than transition-metal guests' own, the method passed its check against 73 measured couplings of 45 centres: HSE06's median error in a coupling's size was 7%, with 65 within 30%. DD-PBE0's was 7%, r²SCAN's 10% and PBEsol's 19%. HSE06's median error in 16 measured quadrupole couplings' sizes was 8%, and 58 of 71 centres had the point group of their source's model. Signs weren't checked, and many of the measured values were read from abstracts or from others' tables. Another 8 measured centres have no finished calculation.", "known_error": "In tests in HSE06 on a few centres, the largest coupling of the atom with the most spin changed by up to 7% in a cell twice as large (5 centres, in SiC, AlN, Si₃N₄ and HfO₂), by up to 3% with a higher cutoff and finer grids (9 centres), and by under 1% when relaxed further (10). In the first two of those tests, weaker couplings changed by up to 11% and 6%. All of those were at the Γ point. For five more centres in smaller cells of InGaZnO₄, In₂O₃ and ZnO, three of them at a mean-value point, the higher cutoff and finer grids changed none by over 4%. In narrower gaps the spin reaches further, and the errors are larger: for Se⁺ in Si, in PBEsol, 512 sites on a mesh changed the nearest Si's coupling by about 20%, and a weaker one by over a factor of two. Each PAW file was tested on a few small radicals or free ions, against all-electron X2C in PySCF in the same functional, with the coupling's operator by our own code. Each isotope below has VASP's error in a for the worst test with s-like spin, and for the worst with pure p or d spin, whose a comes from polarisation alone, where there was such a test. Those errors are percentages of the all-electron HSE06 value, and a positive one lies on the side away from zero. With p or d spin, much of r²SCAN's and PBEsol's difference from HSE06 in a is this error in the core's treatment, so b and the atoms' spins compare the functionals more fairly. The field gradients weren't tested in that way. Quadrupole couplings of B, Zn, Ga, Ge and In may be somewhat off. Searching 61 defects again, with three times the random moves, found a lower state at 7 of their 183 stable charges (4%).", "definitions": "Couplings are for H = S·A·I, with the state's whole spin S, and include the sign of the isotope's magnetic moment. The isotropic part a is the contact term. The axial part b is half of the dipolar principal value of largest size, so an axial tensor has a + 2b along its axis and a − b across it. At g = 2, 28.0 MHz splits a line by 1 mT. Vzz is the electric field gradient's principal value of largest size, and η is |Vxx − Vyy|/|Vzz|. In the methods other than HSE06, b and Vzz are from the principal values whose axes lie nearest to HSE06's. An atom's spin is the net spin, in electrons, of all the space that is nearer to it than to any other atom, so a vacancy's is shared among its neighbours. The parts by angular momentum are those within its PAW sphere, which misses much of a diffuse orbital and can take in some of a neighbour's. Places are in Å from the defect's middle. They and the axes are in the Cartesian frame of the primitive cell below. A small v is a vacancy.", "notes": ["The quadrupole coupling of Al may be somewhat too small, through its PAW file."], "structure_in_HSE06": {"in_words": "One C lies on a 4-fold site of N, with 4 Al at 1.89 to 2.08 Å. A 4-fold site of N is empty, 2.89 Å from the C. Of the host's other atoms, these have drawn together: Al–N from 3.08 to 2.19 Å.", "atoms_as_element_x_y_z_spin": ["C 0.72 -0.42 1.18 0.64", "Al 1.16 -0.68 -0.63 0.00", "Al -0.82 0.48 1.94 0.00", "Al 0.87 -2.34 1.94 0.05", "Al 2.45 0.42 1.95 0.05", "Al -2.61 -0.68 -0.45 0.00", "Al -0.72 2.62 -0.44 0.00", "Al -0.71 0.42 -3.81 0.00"]}, "spin_on_all_atoms_by_element": {"HSE06": {"Al": 0.11, "C": 0.64, "N": 0.24}, "DD-PBE0": {"Al": 0.12, "C": 0.64, "N": 0.25}, "r²SCAN": {"Al": 0.11, "C": 0.62, "N": 0.28}, "PBEsol": {"Al": 0.11, "C": 0.55, "N": 0.34}, "PBEsol on the mesh": {"Al": 0.12, "C": 0.55, "N": 0.33}}, "isotopes": {"¹³C": {"I": "1/2", "γ/2π_MHz/T": 10.708, "natural_abundance_percent": 1.07, "tests_on_radicals": {"with s-like spin": {"all_electron_a_in_HSE06_MHz": 288, "VASP's_error_percent": {"HSE06": 1, "r²SCAN": 9, "PBEsol": 5}}, "with pure p spin": {"all_electron_a_in_HSE06_MHz": 83.2, "VASP's_error_percent": {"HSE06": 5, "r²SCAN": 40, "PBEsol": 19}}, "VASP's_error_in_b_in_HSE06_percent": 3}}, "²⁷Al": {"I": "5/2", "γ/2π_MHz/T": 11.103, "Q_barn": 0.1466, "natural_abundance_percent": 100.0, "tests_on_radicals": {"with s-like spin": {"all_electron_a_in_HSE06_MHz": 640, "VASP's_error_percent": {"HSE06": -1, "r²SCAN": -5, "PBEsol": 0}}, "with pure p spin": {"all_electron_a_in_HSE06_MHz": -118, "VASP's_error_percent": {"HSE06": 4, "r²SCAN": 11, "PBEsol": -4}}, "VASP's_error_in_b_in_HSE06_percent": 0}}, "¹⁴N": {"I": "1", "γ/2π_MHz/T": 3.078, "Q_barn": 0.02044, "natural_abundance_percent": 99.632, "tests_on_radicals": {"with s-like spin": {"all_electron_a_in_HSE06_MHz": 127, "VASP's_error_percent": {"HSE06": 2, "r²SCAN": 13, "PBEsol": 5}}, "with pure p spin": {"all_electron_a_in_HSE06_MHz": 26.2, "VASP's_error_percent": {"HSE06": 6, "r²SCAN": 67, "PBEsol": 22}}, "VASP's_error_in_b_in_HSE06_percent": 3}}}, "about_the_shells": "No symmetry was imposed on the runs. The approximate point group has those of the crystal's operations that keep the nearby atoms within 0.07 Å (0.2 Å in a flexible network, if its bonds match), and the main spins and their couplings within 15%, in HSE06 or on a mesh if one was run. Spins and tensors are averaged over it, since the supercell and its k-point often have less symmetry than the defect. Where they split like nuclei by more than that, the group found is too low. A shell is the nuclei of one element that lie about as far from the defect's middle and whose principal values match within about 5% of the largest, by symmetry or by chance. Its values are their mean, and its place, neighbours and axis are those of one of them. Only the defect's own atoms, those with the most spin and the most strongly coupled are given, and none that lies nearly as close to the defect's image in the next cell. The values are for one frozen structure, whose spin can be gathered on fewer atoms than ESR finds. A real centre that hops or tunnels between like distortions shows their average, and one on another of the host's sites may differ.", "approximate_point_group": "Cs", "shells": [{"nucleus": "¹³C", "count": 1, "role": "the defect's own and the one with the most spin in HSE06", "place_Å": "0.72 -0.42 1.18", "neighbours": "4 Al at 1.89 to 2.08 Å", "spin_on_each_atom": {"HSE06": 0.64, "DD-PBE0": 0.639, "r²SCAN": 0.62, "PBEsol": 0.545, "PBEsol on the mesh": 0.55}, "spin_in_its_sphere_in_HSE06": {"s": 0.015, "p": 0.324}, "isotropic_a_MHz": {"HSE06": 24.5, "DD-PBE0": 23.3, "r²SCAN": 71.5, "PBEsol": 27.0, "PBEsol on the mesh": 26.8}, "core's_part_of_a_in_HSE06_MHz": -64.8, "axial_b_MHz": {"HSE06": 55.5, "DD-PBE0": 55.5, "r²SCAN": 55.4, "PBEsol": 46.5, "PBEsol on the mesh": 47.2}, "principal_values_in_HSE06_MHz": [136, -33.4, -28.6], "axis_of_b_in_HSE06": "0.50 0.87 0.00"}, {"nucleus": "²⁷Al", "count": 1, "place_Å": "1.16 -0.68 -0.63", "from_the_nearest_atom_with_the_most_spin_Å": 1.89, "neighbours": "2 N at 1.80 Å and 1 C at 1.89 Å", "spin_on_each_atom": {"HSE06": -0.004, "DD-PBE0": -0.004, "r²SCAN": -0.007, "PBEsol": -0.003, "PBEsol on the mesh": -0.003}, "spin_in_its_sphere_in_HSE06": {"s": -0.005, "p": -0.006, "d": 0.007}, "isotropic_a_MHz": {"HSE06": -42.3, "DD-PBE0": -42.0, "r²SCAN": -44.1, "PBEsol": -33.4, "PBEsol on the mesh": -33.5}, "axial_b_MHz": {"HSE06": -1.37, "DD-PBE0": -1.37, "r²SCAN": -1.18, "PBEsol": -1.41, "PBEsol on the mesh": -1.38}, "principal_values_in_HSE06_MHz": [-45.0, -41.8, -40.1], "axis_of_b_in_HSE06": "0.87 -0.50 0.02", "quadrupole_coupling_eQVzz/h_MHz": {"HSE06": 32.4, "DD-PBE0": 32.4, "r²SCAN": 30.8, "PBEsol": 30.8, "PBEsol on the mesh": 30.8}, "η_in_HSE06": 0.06}, {"nucleus": "²⁷Al", "count": 2, "place_Å": "2.45 0.42 1.95", "from_the_nearest_atom_with_the_most_spin_Å": 2.08, "neighbours": "3 N at 1.87 to 1.88 Å and 1 C at 2.08 Å", "spin_on_each_atom": {"HSE06": 0.055, "DD-PBE0": 0.055, "r²SCAN": 0.051, "PBEsol": 0.046, "PBEsol on the mesh": 0.048}, "spin_in_its_sphere_in_HSE06": {"s": 0.003, "p": 0.024, "d": 0.011}, "isotropic_a_MHz": {"HSE06": 16.2, "DD-PBE0": 16.3, "r²SCAN": 15.0, "PBEsol": 12.5, "PBEsol on the mesh": 14.7}, "axial_b_MHz": {"HSE06": 11.9, "DD-PBE0": 11.9, "r²SCAN": 11.1, "PBEsol": 9.8, "PBEsol on the mesh": 9.98}, "principal_values_in_HSE06_MHz": [40.1, 4.71, 3.82], "axis_of_b_in_HSE06": "0.83 0.40 0.39", "quadrupole_coupling_eQVzz/h_MHz": {"HSE06": 9.3, "DD-PBE0": 9.3, "r²SCAN": 8.58, "PBEsol": 7.9, "PBEsol on the mesh": 7.98}, "η_in_HSE06": 0.14}, {"nucleus": "²⁷Al", "count": 1, "place_Å": "-0.82 0.48 1.94", "from_the_nearest_atom_with_the_most_spin_Å": 1.93, "neighbours": "3 N at 1.88 to 1.89 Å and 1 C at 1.93 Å", "spin_on_each_atom": {"HSE06": 0.003, "DD-PBE0": 0.003, "r²SCAN": 0.001, "PBEsol": 0.005, "PBEsol on the mesh": 0.005}, "spin_in_its_sphere_in_HSE06": {"s": -0.003, "p": -0.004, "d": 0.004}, "isotropic_a_MHz": {"HSE06": -25.5, "DD-PBE0": -25.3, "r²SCAN": -27.4, "PBEsol": -19.9, "PBEsol on the mesh": -19.8}, "axial_b_MHz": {"HSE06": -0.23, "DD-PBE0": -0.23, "r²SCAN": -0.14, "PBEsol": -0.32, "PBEsol on the mesh": -0.32}, "principal_values_in_HSE06_MHz": [-25.9, -25.4, -25.1], "axis_of_b_in_HSE06": "0.25 -0.14 0.96", "quadrupole_coupling_eQVzz/h_MHz": {"HSE06": -3.77, "DD-PBE0": -3.78, "r²SCAN": -3.82, "PBEsol": -3.89, "PBEsol on the mesh": -3.89}, "η_in_HSE06": 0.12}, {"nucleus": "¹⁴N", "count": 2, "place_Å": "-0.70 -3.15 1.30", "from_the_nearest_atom_with_the_most_spin_Å": 3.08, "neighbours": "4 Al at 1.88 to 1.92 Å", "spin_on_each_atom": {"HSE06": 0.064, "DD-PBE0": 0.064, "r²SCAN": 0.068, "PBEsol": 0.075, "PBEsol on the mesh": 0.075}, "spin_in_its_sphere_in_HSE06": {"s": 0.003, "p": 0.046}, "isotropic_a_MHz": {"HSE06": 6.23, "DD-PBE0": 6.11, "r²SCAN": 7.62, "PBEsol": 4.12, "PBEsol on the mesh": 4.44}, "core's_part_of_a_in_HSE06_MHz": -3.39, "axial_b_MHz": {"HSE06": 3.53, "DD-PBE0": 3.53, "r²SCAN": 3.75, "PBEsol": 3.92, "PBEsol on the mesh": 3.9}, "principal_values_in_HSE06_MHz": [13.3, 2.72, 2.7], "axis_of_b_in_HSE06": "0.45 0.89 -0.01", "quadrupole_coupling_eQVzz/h_MHz": {"HSE06": 0.47, "DD-PBE0": 0.47, "r²SCAN": 0.49, "PBEsol": 0.53, "PBEsol on the mesh": 0.53}, "η_in_HSE06": 0.02}, {"nucleus": "²⁷Al", "count": 2, "place_Å": "-0.71 -4.97 1.89", "from_the_nearest_atom_with_the_most_spin_Å": 4.82, "neighbours": "4 N at 1.88 to 1.92 Å", "spin_on_each_atom": {"HSE06": 0.006, "DD-PBE0": 0.006, "r²SCAN": 0.006, "PBEsol": 0.007, "PBEsol on the mesh": 0.007}, "spin_in_its_sphere_in_HSE06": {"s": 0.001, "p": 0.003, "d": 0.001}, "isotropic_a_MHz": {"HSE06": 4.94, "DD-PBE0": 5.17, "r²SCAN": 5.81, "PBEsol": 4.0, "PBEsol on the mesh": 5.68}, "axial_b_MHz": {"HSE06": 1.61, "DD-PBE0": 1.62, "r²SCAN": 1.72, "PBEsol": 1.9, "PBEsol on the mesh": 1.89}, "principal_values_in_HSE06_MHz": [8.15, 3.34, 3.32], "axis_of_b_in_HSE06": "-0.06 0.93 -0.37", "quadrupole_coupling_eQVzz/h_MHz": {"HSE06": 2.45, "DD-PBE0": 2.45, "r²SCAN": 2.38, "PBEsol": 2.43, "PBEsol on the mesh": 2.41}, "η_in_HSE06": 0.8}, {"nucleus": "¹⁴N", "count": 2, "place_Å": "-2.33 -0.47 1.33", "from_the_nearest_atom_with_the_most_spin_Å": 3.05, "neighbours": "4 Al at 1.81 to 1.92 Å", "spin_on_each_atom": {"HSE06": 0.012, "DD-PBE0": 0.012, "r²SCAN": 0.013, "PBEsol": 0.016, "PBEsol on the mesh": 0.014}, "spin_in_its_sphere_in_HSE06": {"p": 0.009}, "isotropic_a_MHz": {"HSE06": 0.8, "DD-PBE0": 0.77, "r²SCAN": 1.03, "PBEsol": 0.43, "PBEsol on the mesh": 0.52}, "core's_part_of_a_in_HSE06_MHz": -0.66, "axial_b_MHz": {"HSE06": 0.83, "DD-PBE0": 0.84, "r²SCAN": 0.92, "PBEsol": 1.0, "PBEsol on the mesh": 0.89}, "principal_values_in_HSE06_MHz": [2.46, -0.07, 0.0], "axis_of_b_in_HSE06": "1.00 0.05 -0.02", "quadrupole_coupling_eQVzz/h_MHz": {"HSE06": -0.39, "DD-PBE0": -0.39, "r²SCAN": -0.39, "PBEsol": -0.38, "PBEsol on the mesh": -0.35}, "η_in_HSE06": 0.79}, {"nucleus": "¹⁴N", "count": 2, "place_Å": "0.86 -2.34 -1.25", "from_the_nearest_atom_with_the_most_spin_Å": 3.1, "neighbours": "4 Al at 1.80 to 1.92 Å", "spin_on_each_atom": {"HSE06": 0.013, "DD-PBE0": 0.013, "r²SCAN": 0.015, "PBEsol": 0.016, "PBEsol on the mesh": 0.017}, "spin_in_its_sphere_in_HSE06": {"p": 0.01}, "isotropic_a_MHz": {"HSE06": 0.22, "DD-PBE0": 0.2, "r²SCAN": 0.49, "PBEsol": -0.18, "PBEsol on the mesh": -0.09}, "core's_part_of_a_in_HSE06_MHz": -0.76, "axial_b_MHz": {"HSE06": 0.91, "DD-PBE0": 0.92, "r²SCAN": 1.0, "PBEsol": 1.02, "PBEsol on the mesh": 1.05}, "principal_values_in_HSE06_MHz": [2.05, -0.7, -0.67], "axis_of_b_in_HSE06": "-0.16 0.62 0.77", "quadrupole_coupling_eQVzz/h_MHz": {"HSE06": -0.43, "DD-PBE0": -0.43, "r²SCAN": -0.43, "PBEsol": -0.41, "PBEsol on the mesh": -0.42}, "η_in_HSE06": 0.78}], "agreement_between_methods": {"about": "Each is against HSE06. The overlap is 1 − Σ|s − s′|/Σ(|s| + |s′|) over all atoms, and is 1 where their spins are the same. The counts and the mean are over the shells above that have a principal value of 5 MHz or more in HSE06, and the mean is of the changes' sizes, in the principal value whose axis lies nearest to that of HSE06's largest. DD-PBE0 has nearly HSE06's share of exact exchange in this host, so their agreement is little test.", "DD-PBE0": {"overlap_of_the_atoms'_spins": 1.0, "shells_with_the_same_sign_of_a": "6 of 6", "same_strongest_shell": true, "mean_change_in_the_largest_principal_value_percent": 1}, "r²SCAN": {"overlap_of_the_atoms'_spins": 0.97, "shells_with_the_same_sign_of_a": "6 of 6", "same_strongest_shell": true, "mean_change_in_the_largest_principal_value_percent": 13}, "PBEsol": {"overlap_of_the_atoms'_spins": 0.89, "shells_with_the_same_sign_of_a": "6 of 6", "same_strongest_shell": true, "mean_change_in_the_largest_principal_value_percent": 14}}, "host_crystal": {"space_group": "P6_3mc", "primitive_cell_Å": ["3.1071 0.0000 0.0000", "-1.5536 2.6908 0.0000", "0.0000 0.0000 4.9789"], "supercell_matrix": [[-4, 0, 0], [1, -2, 2], [2, 5, 0]], "nearest_image_Å": 12.4}, "run_times": ["a rough start in PBEsol or PBEsol+U, an HSE06 relaxation, and the couplings in HSE06 and then in the three other methods, and in PBEsol on a mesh, in VASP (159 atoms): 1,889 s on 16 vCPUs (Intel Xeon)."]}